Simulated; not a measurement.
{"formula": "Fe2O(CO3)2", "space_group": "P2_1/c", "property": "relaxed structure and formation energy", "method": {"name": "r²SCAN+U (U = 2.5 eV on Fe)", "program": "dft", "known_error": "On oxides and halides with a U in our tests, it missed measured formation enthalpies by 0.03 eV per atom and volumes by 1% on average. Its competing phases and elements may have used any of our builds. Put on one zero, their energies agreed within 0.13 meV per atom in nine of ten, but about one magnetic run in fifty ended in another state."}, "notes": ["The hull is built from a list of measured and predicted phases of these elements, in the same method. Most of those were relaxed by a learned potential and then loosely by DFT, which in a few left the potential's cell as it was.", "The energies of the metals with a U, and of O₂, F₂ and Cl₂, each have a shift that is fitted to measured formation enthalpies.", "A label such as Fe1 counts that element's sites, in the structure's order.", "The formation energy is relative to Fe's fitted energy, graphite and O₂'s fitted energy.", "In our tests on oxides, the gap in r²SCAN with a U missed measured ones by 0.5 eV on average, and was about as often too wide as too narrow.", "r²SCAN+U can choose the wrong magnetic order, or give one to a crystal that really has none."], "caution": "Some of these results are doubtful; see the notes after them.", "values": {"formation_energy_eV_per_atom": -1.483, "energy_above_hull_meV_per_atom": 90, "band_gap_eV": 3.01, "gap_is_direct": true, "least_direct_gap_eV": 3.01, "density_g_per_cm3": 2.1, "volume_Å3_per_atom": 17.77, "magnetic_order": "ferrimagnetic", "kind_of_order_is_decided_in_this_method": true, "net_moment_μB_per_formula_unit": 0.0, "dimensions_of_bonding": 3, "is_polar": false, "nearest_neighbours_Å": {"C–O": 1.28, "Fe–O": 1.77}, "neighbours": {"Fe1 and Fe2": "4 O at 1.77 to 1.94 Å [FeO₄ tetrahedron, angles 102 to 117°]", "C1 and C2": "3 O at 1.28 to 1.29 Å", "O1, O3, O4, O5, O6 and O7": "1 C at 1.28 to 1.29 Å and 1 Fe at 1.90 to 1.94 Å (C–O–Fe 119 to 135°)", "O2": "2 Fe at 1.77 Å (143° apart)"}, "shortest_distances_of_other_pairs_Å": {"Fe–Fe": 3.36}, "lowest_mixture_of_other_formulas": [{"formula": "CO2", "space_group": "Pa-3", "share_of_atoms": 0.545, "formation_energy_eV_per_atom": -1.463, "structure_is_from": "the Materials Project"}, {"formula": "Fe2O3", "space_group": "R-3c", "share_of_atoms": 0.455, "formation_energy_eV_per_atom": -1.703, "structure_is_from": "the Materials Project"}], "energy_above_that_mixture_meV_per_atom": 90}, "structure": {"cell": {"a": 8.509, "b": 8.162, "c": 11.503, "beta": 101.76}, "sites": [["Fe", "4e", 0.1601, 0.1163, 0.1121], ["Fe", "4e", 0.303, 0.562, 0.8755], ["C", "4e", 0.1777, 0.6439, 0.4372], ["C", "4e", 0.3523, 0.1116, 0.59], ["O", "4e", 0.0457, 0.7247, 0.4089], ["O", "4e", 0.1848, 0.5229, 0.7328], ["O", "4e", 0.2502, 0.0887, 0.4923], ["O", "4e", 0.1777, 0.0063, -0.0301], ["O", "4e", 0.3297, 0.2273, 0.6594], ["O", "4e", 0.3093, 0.7144, 0.4304], ["O", "4e", 0.4747, 0.4824, 0.1187]], "relaxed_in": "r²SCAN+U (U = 2.5 eV on Fe)", "before_relaxation": {"source": "a calculated one from the Materials Project", "space_group": "P2_1/c", "cell": {"a": 8.055, "b": 7.74, "c": 11.561, "beta": 104.47}, "sites": [["Fe", "4e", 0.138, 0.1378, 0.1183], ["Fe", "4e", 0.2948, 0.5835, 0.8721], ["C", "4e", 0.2398, 0.6056, 0.4558], ["C", "4e", 0.3329, 0.074, 0.6012], ["O", "4e", 0.1008, 0.7014, 0.4443], ["O", "4e", 0.1447, 0.5325, 0.7287], ["O", "4e", 0.2332, 0.0593, 0.4951], ["O", "4e", 0.251, 0.0458, 0.0012], ["O", "4e", 0.2835, 0.1667, 0.6797], ["O", "4e", 0.3638, 0.6752, 0.42], ["O", "4e", 0.4801, 0.504, 0.13]]}}, "notes_on_the_results": {"notes": ["DFT reaches this structure both by itself and after a learned potential has taken the relaxation's first steps. No distortion of lower symmetry was looked for, except any that an order of spins or orbitals brings, so the crystal may be unstable against one.", "The crystal's relaxation moved far from the starting structure.", "Through its 4 O, each Fe shares corners with 1 Fe (Fe–O–Fe 143°) and 3 C. Through its 3 O, each C shares corners with 3 Fe.", "No other structure of this formula was found to lie lower.", "Its opposed Fe moments are equal, as in an antiferromagnet, and it counts as ferrimagnetic only because no symmetry relates their sites.", "Occupations of the d shells' natural orbitals, out of 1 for each spin, with U = 2.5 eV on Fe: Fe1, majority 0.99 × 4, 0.98 and minority 0.24, 0.21, 0.19, 0.13, 0.10; Fe2, majority 1.00, 0.99 × 3, 0.98 and minority 0.23, 0.22, 0.21, 0.12, 0.07.", "The band gap is direct, at the zone-boundary point k = (0.5, 0, 0). Both edges of the gap belong to the spin of the positive moments. Here k is in the reciprocal axes of the conventional cell."]}, "run_times": {"relaxation_and_ground_state": ["The learned potential PET-OMat, first guess at the structure, which DFT may not use (44 atoms): 10 s on 4 vCPUs (AMD EPYC).", "r²SCAN+U single point, 60 runs (spin-polarised): from 14 s (44 atoms, 12 k-points) to 1.9 min (88 atoms, 32 k-points) on 16 vCPUs (Intel Xeon), summing to 33 min.", "r²SCAN+U single point (44 atoms, 12 k-points, light settings): 34 s on 4 vCPUs (Intel Xeon).", "r²SCAN+U relaxation, 6 runs (spin-polarised): from 22 s (44 atoms, 12 k-points, 2 steps) to 98 s (44 atoms, 18 k-points, 14 steps) on 16 vCPUs, summing to 5.9 min.", "r²SCAN+U single point with band energies, 2 runs (44 atoms, 64 k-points, spin-polarised): 69 s (bands at 5 k-points) and 3.7 min (bands at 61 k-points) on 16 vCPUs (Intel Xeon).", "Together these used 12 vCPU-hours."]}}